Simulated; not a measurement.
{"formula": "K3LaY2Se6", "space_group": "C2/m", "property": "electric field gradients and quadrupole couplings", "method": {"name": "r²SCAN+rVV10", "program": "dft", "known_error": "In our tests on 74 crystals, 83 quadrupole couplings of various elements lay typically 10% from the measured ones, and within 25% four times in five, though small ones can be far off."}, "notes": ["The gradients are for atoms at rest. Vzz is the tensor's principal value of largest size. A coupling is the size of eQVzz/h, for the isotope's tabulated quadrupole moment Q (Stone, IAEA, INDC(NDS)-0833, 2021). A site's number counts its element's sites in the structure's order.", "The remaining notes are on the crystal's structure and ground state.", "The gap in r²SCAN+rVV10 is typically 20 to 30% too narrow, by our tests."], "values": {"sites": {"K1": {"Vzz_1e21_V_per_m2": -1.43, "asymmetry": 0.04, "isotope": "39K", "quadrupole_coupling_size_MHz": 2.09, "highest_NQR_line_MHz": 1.05}, "K2": {"Vzz_1e21_V_per_m2": -1.3, "asymmetry": 0.14, "isotope": "39K", "quadrupole_coupling_size_MHz": 1.89, "highest_NQR_line_MHz": 0.948}, "La": {"Vzz_1e21_V_per_m2": 4.57, "asymmetry": 0.01, "Vzz_axis": "at 58° to its shortest bond (to Se)", "isotope": "139La", "quadrupole_coupling_size_MHz": 22.8, "highest_NQR_line_MHz": 4.88}, "Y": {"Vzz_1e21_V_per_m2": 1.05, "asymmetry": 0.01}, "Se1": {"Vzz_1e21_V_per_m2": -2.57, "asymmetry": 0.16}, "Se2": {"Vzz_1e21_V_per_m2": -2.51, "asymmetry": 0.19}}}, "structure": {"cell": {"a": 7.375, "b": 12.773, "c": 7.945, "beta": 108.06}, "sites": [["K", "2a", 0, 0, 0], ["K", "4g", 0, 0.3356, 0], ["La", "2d", 0, 0.5, 0.5], ["Y", "4h", 0, 0.167, 0.5], ["Se", "4i", 0.225, 0, 0.7101], ["Se", "8j", 0.2429, 0.3275, 0.7106]], "relaxed_in": "r²SCAN+rVV10", "starting_structure": "a calculated one from the Alexandria database"}, "ground_state": {"method": "r²SCAN+rVV10", "program": "dft", "energy_above_hull_meV_per_atom": 6, "magnetic_order": "none"}, "run_times": {"this_property": ["r²SCAN+rVV10 single point with electric field gradients (12 atoms, 5×5×5 k-mesh): 22 s on 16 vCPUs (Intel Xeon)."]}}